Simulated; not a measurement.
{"formula": "Zn2TeSe", "space_group": "P-4m2", "property": "point defect", "of": {"defect": "Te on Se's site"}, "method": {"name": "r²SCAN+rVV10 supercell at one k-point, searched from several starting structures in PBEsol, corrected for its size, and set against HSE06's band edges", "program": "VASP 6.6.1, with our DFT code for the band edges and the permittivity, and pydefect 0.10.1 for the correction", "known_error": "This sort of defect wasn't checked systematically, but donors' levels deeper than 0.1 eV were 0.4 eV from measured ones on average, and anion vacancies' 0.6 eV; formation energies were 0.5 eV off for Schottky and Frenkel pairs, nearly all in halides, and a like calculation of neutral oxygen vacancies was 0.8 eV off."}, "notes": ["Charges from +2 to −2 were calculated, in a supercell of 48 atoms whose images lie 11.0 Å apart. There, at one mean-value k-point, away from Γ, VASP relaxed twelve defect structures with PBEsol, and then, with r²SCAN+rVV10, the best at each charge that the defect held. A relaxation stops, often at its first step in the second functional, once it is predicted to gain under 4 meV more in the first or 8 meV in the second, and that gain is counted. One that runs out of steps may have up to 50 meV left. The size correction (after Kumagai and Oba) uses a static permittivity of 9.9 to 10.1 by axis.", "An electron that might trap itself beside it wasn't sought. Only the nearest neighbours are listed, so longer bonds may be left out.", "The remaining notes are on the crystal's structure and ground state.", "The gap in r²SCAN+rVV10 is typically 20 to 30% too narrow, by our tests.", "With spin–orbit coupling a gap in r²SCAN+rVV10 is usually too narrow, so it needn't be nearer the real one than the gap without."], "caution": "The crystal's structure or ground state is in some doubt; see the notes after the results.", "values": {"host_band_gap_eV": 1.99, "stable_charges": [0], "transition_levels": [], "formation_energy_with_fermi_level_at_valence_band_top_eV": {"0": -0.01}, "formation_energy_with_fermi_level_in_mid_gap_eV": -0.01, "growth_for_these_energies": {"favours_the_defect": "most", "chemical_potentials_from_elements_at_0_K_eV": {"Te": 0.0, "Se": -0.59}, "in_equilibrium_with": ["the phases into which the crystal would decompose, in its place", "solid ZnTe from the Materials Project"]}}, "structure": {"cell": {"a": 4.152, "c": 5.847}, "sites": [["Zn", "2g", 0, 0.5, 0.2686], ["Te", "1a", 0, 0, 0], ["Se", "1c", 0.5, 0.5, 0.5]], "relaxed_in": "r²SCAN+rVV10", "starting_structure": "an ordered model of a disordered alloy, made by putting other elements into a structure from the Materials Project or the Crystallography Open Database and relaxing it with the learned potential PET-OMat"}, "ground_state": {"method": "r²SCAN+rVV10", "program": "our DFT code", "energy_above_hull_meV_per_atom": 25, "magnetic_order": "none"}, "repeats": [{"of": "the study of a defect", "report": ["With r²SCAN+rVV10, our DFT code recomputed the charge states that are stable or nearly so, on VASP's structures, with its own PAW files and elemental energies. The conditions of growth, the permittivity and HSE06's shift of the band edges weren't recomputed. Our DFT code's orbitals weren't examined, so VASP's runs decide which states count, and which of them move with a band edge. VASP's values are in brackets. Counting from the valence-band top, it has no level in the gap. The defect's formation energy in mid-gap is −0.04 eV (−0.01 eV).", "VASP finds no donor level, and the states that our DFT code repeated give none. VASP finds no acceptor level, and the states that our DFT code repeated give none."], "run_times": {"this_calculation": ["Our DFT code, r²SCAN+rVV10 single point, 2 runs (48 atoms, 1 k-point): 25 s each on 4 vCPUs (AMD EPYC).", "Our DFT code, r²SCAN+rVV10 single point with band energies, 2 runs (4 atoms, 245 k-points): 8 s (bands at 26 k-points) and 9 s (bands at 4 k-points) on 4 vCPUs (AMD EPYC).", "Together these used 4.5 vCPU-minutes."]}}], "notes_on_the_results": {"notes": ["Aligned by the mean electrostatic potential, HSE06's valence-band top lies 0.27 eV below r²SCAN+rVV10's, and its conduction-band bottom 0.25 eV above r²SCAN+rVV10's, whose gap is 1.46 eV with the supercell's settings. These values leave out spin–orbit coupling, which narrows the ground state's gap by 0.23 eV. Unless it is said below, a deep level stays put while those edges move, so its depth changes by that edge's shift.", "The defect is neutral at every Fermi level, with no level in the gap.", "At a charge of 0, it has 4 Zn at 2.62 Å, where Se had 4 Zn at 2.48 Å.", "These energies put the crystal 25 meV per atom above its competing phases of other formulas, which is within the functional's error, so it is taken as level with them, which narrows the chemical potentials' range or fixes them.", "When neutral it costs about nothing, so it mixes freely with the host.", "The remaining notes are on the crystal's structure and ground state.", "Another structure of this formula, one from Alexandria in space group I-42d, lies 11 meV per atom below the crystal."]}, "run_times": {"this_property": ["Our DFT code, r²SCAN single point, 2 runs (4 atoms): 8 s (96 k-points) and 14 s (392 k-points) on 4 vCPUs (Intel Xeon).", "Our DFT code, r²SCAN single point with band energies, 3 runs (4 atoms): from 7 s (96 k-points, bands at 3 k-points) to 19 s (96 k-points, bands at 78 k-points) on 4 vCPUs (Intel Xeon), summing to 35 s.", "Our DFT code, HSE06 single point with band energies (4 atoms, 108 k-points, bands at 1 k-point): 13 s on 16 vCPUs (AMD EPYC).", "Our DFT code, r²SCAN DFPT Γ-point phonons, permittivity and Born charges with their ground state (4 atoms, 150 k-points, 968-point k-mesh for the density and further k-points of its own for the field's response): 1.9 min on 4 vCPUs (Intel Xeon).", "pydefect, finite-size charge corrections, 11 runs: 2 s each on 4 vCPUs (Intel Xeon), summing to 22 s.", "Its runs, timed or not, include those on the perfect crystal, and any on an element, but not those behind its hull of competing phases."]}}